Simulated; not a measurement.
{"property": "capture of carriers at a defect's level", "host": "4H-SiC", "formula": "SiC", "space_group": "P6_3mc", "defect": "Mg on a site of Si next to an interstitial C", "symbol": "Mg_Si–C_i", "level": "(-1/-2)", "lies_on": "the quasi-cubic site of Si", "series": ["Capture at the levels of Mg_Si–C_i in 4H-SiC", "Capture at the (-1/-2) level of Mg_Si in 4H-SiC, alone and with a neighbouring defect", "Capture at the (-1/-2) level of C_i in 4H-SiC, alone and with a neighbouring defect"], "method": "Every value is calculated by DFT, and not measured, in our plane-wave PAW DFT code. Each is under its method's name: the screened hybrid HSE06; DD-r²SCAN, which is r²SCAN with a share of 1/ε∞ = 0.151 of unscreened exact exchange; the middle-range hybrid HISS; or plain r²SCAN, whose gap is too narrow. The cell has 160 sites, on r²SCAN's lattice, with a shifted 2×2×2 k-mesh and smooth cutoffs centred on 390 eV (HSE06, DD-r²SCAN, HISS and r²SCAN). Each charge's start came from a search of many sites, shapes and spins in r²SCAN and HSE06, on an earlier build. HSE06 relaxed those starts. To find two states that a downhill path joins, one charge's structure is then given the other charge and relaxed. Each method relaxed both states at those spins, and followed each along the line through the minima, with closed shells kept unpolarised. Lower electronic states were searched for at both minima's structures, and not at the other points. The points take a looser SCF tolerance than the default, which moved a test's energy by under 0.2 meV. Where the carrier leaves its orbital on the defect, the difference of the two curves is extended as a straight line. Levels have Kumagai and Oba's correction (Phys. Rev. B 89, 195205), and count from that method's own band edges. The ions beyond the cell are added, as a second vibration that a point charge displaces, to the relaxation energies, Huang–Rhys factors, light, barriers and cross-sections. Cross-sections follow Alkauskas, Yan and Van de Walle (Phys. Rev. B 90, 075202), on each method's anharmonic curves. All take HSE06's electron–phonon coupling with the bands within 26 meV of the edge, uncorrected for the cell's charge, and a point charge's Sommerfeld factor at HSE06's harmonic mean mass. That analysis is by our own code. There is no spin–orbit coupling, dispersion term, vibrational entropy or narrowing of the gap by vibrations.", "lab_check": {"result": "This kind missed most of the marks that were set before it was compared with measurements. Only its levels passed. The figures are HSE06's, mostly for Si, Ge and GaN, and no gate oxide or silicon nitride was checked.", "levels": "Passed in HSE06 and DD-r²SCAN, and missed in the other two. 55 of 57 were found, and missed by 0.13 eV on average (10% of the gap), and by up to 0.67. DD-r²SCAN's missed by 0.13, HISS's by 0.18 and r²SCAN's by 0.28. Differences within a host missed by 0.14 eV, which is 90% of their mean size, though those over 0.2 eV had the right sign in 93% of pairs. The only three in oxides (Ga₂O₃ and ZnO) were all about 0.4 eV too shallow (34 to 71% of their depth). HSE06's gaps of GaN and AlN are 8% too narrow, and the other hybrids' 5 to 16% too wide. Oxides' gaps may be further off.", "relaxation_energies": "Missed. 20 were too large by 0.17 eV on average (53% of the measured mean), as an offset and not a factor, and the other hybrids' were larger still. In GaN about 0.07 eV of that comes from how the measured ones are defined. Changes within a host were good to 28%, and those over 0.1 eV had the right sign in 96% of pairs. Ten phonon energies were 37% too low, largely as they leave out the ions beyond the cell.", "light": "Missed. All 16 energies were too low, by 0.45 eV on average (17%; DD-r²SCAN's missed by 12% and HISS's by 11%) and by up to 1.3 in ZnO, though changes over 0.2 eV within a host all had the right sign. Ten widths in GaN were within 11% on average, but their order was unreliable.", "cross_sections": "Missed badly. 30 of 44 got a value. The 16 that release under three times their relaxation energy were off by a median factor of 10, and by up to 10⁵. The other 14 were off by a median factor of about 6,000, and by up to 10¹⁰ or more, nearly all too low, as were all 7 at attractive centres.", "barriers": "Missed. The cross-sections' own had a value for only 11, which missed by 0.02 eV on average, or as much as their size. Of the 16 classical barriers on the curves, 8 were under 0.1 eV, and the rest were 0.12 to 2.3 eV. So a high barrier or a small cross-section here doesn't show that the real capture is slow."}, "known_error": "A random sample, of 69 levels of 25 defects, was repeated in HSE06 in a cell about twice as large, at one k-point. In gaps over 2 eV the levels moved by 0.3% of the gap on average, the relaxation energies by 1.5% of their mean and the barriers by 5% of theirs. In narrower gaps those were 1.3%, 7% and 27%, the last mostly in a few cases. Cross-sections typically moved under twofold, but at worst by over 10⁵ (in Ge). By the later, fuller set of those repeats, about one in nine distances between the minima, and one in seven Huang–Rhys factors, moved by 10% or more. Searching 26 crossings in all coordinates changed their barriers by about 20% of their mean, and lowered 5 by over 0.1 eV. In a small cell, VASP's HSE06 repeated 172 sums of the two relaxation energies to 0.3% of their mean in the wider gaps, and to 0.5% in the narrower. In one more it ended in another electronic state, and was 55% higher. A barrier that rests on an extended curve is rough. Searching 61 defects again, with three times the random moves, found a lower state at 7 of their 183 stable charges (4%).", "definitions": "Q is the mass-weighted distance along the straight line from the higher charge's minimum (x = 0) to the lower's (x = 1). A charge's relaxation energy is its energy at the other's structure above its own minimum. Its phonon energy is from the cell's curvature along Q about that minimum, and its Huang–Rhys factor counts the phonons in its relaxation. A barrier on the curves is the least classical energy at which the two states meet, with the carrier at its band's edge. Tunnelling or a crossing off the line can make a real activation energy far lower, and a repulsive centre's field adds to it. Marcus's is (released − λ)²/4λ, for the mean relaxation energy λ, where the two are within twofold. A capture is inverted if it releases more than the final charge's relaxation energy. Light's energies are vertical ones, between the level and that band's edge. They're given where they lie in the gap and both charges keep the carrier on the defect, and don't show that it glows. A width is at half height, for a Gaussian. It takes one vibration along the line for all those in the cell, and so is narrower than they would give wherever soft and stiff ones both take part. A cross-section is for direct capture by many phonons alone, into one final structure, and is the coefficient over √(3kT/m), with the density-of-states mass. It leaves out capture through excited or hydrogen-like states, other vibrations, Auger capture and light, so a real one can be far larger. The carrier is taken to be in its band, though many oxides trap holes by themselves. A host's atom between the sites, with an empty site beside it, has sometimes just swung aside by about 1 Å, with its bonds whole. A small v is a vacancy.", "band_gap_eV": {"HSE06": 3.14, "DD-r²SCAN": 3.5, "HISS": 3.68, "r²SCAN": 2.61}, "level_above_valence_band_eV": {"HSE06": 2.51, "DD-r²SCAN": 2.68, "HISS": 2.86, "r²SCAN": 2.14}, "distance_between_the_minima_u½Å": {"HSE06": 0.87, "DD-r²SCAN": 0.86, "HISS": 0.88, "r²SCAN": 0.84}, "longest_move_of_an_atom_Å": {"HSE06": 0.08, "DD-r²SCAN": 0.08, "HISS": 0.08, "r²SCAN": 0.08}, "part_of_each_relaxation_energy_from_ions_beyond_the_cell_eV": 0.09, "states": [{"charge": -1, "net_spin_μB": 1, "structure_in_HSE06": "One Mg lies on a 4-fold site of Si, with 5 C at 2.05 to 2.22 Å. One C lies 0.67 Å from a 4-fold site of C, with 1 C at 1.27 Å, 2 Si at 1.78 to 1.96 Å and 1 Mg at 2.22 Å. Those two atoms are 2.22 Å apart. Of the host's other atoms, these have drawn apart: Si–C from 1.88 to 2.80 Å.", "relaxation_energy_eV": {"HSE06": 0.51, "DD-r²SCAN": 0.52, "HISS": 0.59, "r²SCAN": 0.46}, "phonon_energy_meV": {"HSE06": 68, "DD-r²SCAN": 70, "HISS": 74, "r²SCAN": 67}, "Huang_Rhys_factor": {"HSE06": 6.9, "DD-r²SCAN": 6.9, "HISS": 7.5, "r²SCAN": 6.3}}, {"charge": -2, "net_spin_μB": 0, "structure_in_HSE06": "One Mg lies on a 4-fold site of Si, with 5 C at 2.06 to 2.19 Å. One C lies 0.72 Å from a 4-fold site of C, with 1 C at 1.33 Å, 2 Si at 1.77 to 1.85 Å and 1 Mg at 2.18 Å. Those two atoms are 2.18 Å apart. Of the host's other atoms, these have drawn apart: Si–C from 1.88 to 2.81 Å.", "relaxation_energy_eV": {"HSE06": 0.5, "DD-r²SCAN": 0.52, "HISS": 0.59, "r²SCAN": 0.45}, "phonon_energy_meV": {"HSE06": 69, "DD-r²SCAN": 72, "HISS": 75, "r²SCAN": 68}, "Huang_Rhys_factor": {"HSE06": 6.8, "DD-r²SCAN": 6.8, "HISS": 7.4, "r²SCAN": 6.1}}], "electron_capture": {"reaction": "Mg_Si–C_i(-1) + e⁻ → Mg_Si–C_i(-2)", "centre": "repulsive", "energy_released_eV": {"HSE06": 0.63, "DD-r²SCAN": 0.82, "HISS": 0.82, "r²SCAN": 0.47}, "barrier_on_the_curves_eV": {"HSE06": 0.01, "DD-r²SCAN": 0.05, "HISS": 0.03, "r²SCAN": 0.0}, "Marcus's_barrier_eV": {"HSE06": 0.01, "DD-r²SCAN": 0.04, "HISS": 0.02, "r²SCAN": 0.0}, "emitted_light_eV": {"HSE06": 0.13, "DD-r²SCAN": 0.29, "HISS": 0.23}, "absorbed_light_that_frees_the_carrier_eV": {"HSE06": 1.14, "DD-r²SCAN": 1.34, "HISS": 1.41, "r²SCAN": 0.94}, "direct_multiphonon_cross_section_at_300_K_cm²": {"HSE06": 6.7e-17, "DD-r²SCAN": 3.6e-17, "HISS": 4.8e-17, "r²SCAN": 7.1e-17}, "its_range_among_the_hybrids_in_decades": 0.3, "in_HSE06": {"coupling_eV_per_u½Å": 0.066, "coupling_taken_at": "Mg_Si–C_i(-2)", "Sommerfeld_factor_at_300_K": 0.014, "coefficient_at_300_K_cm³_per_s": 1.3e-09, "cross_section_cm²": {"150 K": 1.9e-17, "450 K": 1.1e-16}, "its_activation_energy_near_300_K_eV": 0.04}}, "hole_capture": {"reaction": "Mg_Si–C_i(-2) + h⁺ → Mg_Si–C_i(-1)", "centre": "attractive", "energy_released_eV": {"HSE06": 2.51, "DD-r²SCAN": 2.68, "HISS": 2.86, "r²SCAN": 2.14}, "barrier_rests_on_an_extended_curve_in": "HSE06, DD-r²SCAN, HISS and r²SCAN", "barrier_on_the_curves_eV": {"HSE06": "over 2.5", "DD-r²SCAN": "over 2.5", "HISS": "over 2.5"}, "Marcus's_barrier_eV": {"HSE06": 1.97, "DD-r²SCAN": 2.23, "HISS": 2.2, "r²SCAN": 1.53}, "emitted_light_eV": {"HSE06": 2.0, "DD-r²SCAN": 2.16, "HISS": 2.27, "r²SCAN": 1.67}, "its_width_at_0_K_eV": {"HSE06": 0.46, "DD-r²SCAN": 0.47, "HISS": 0.51, "r²SCAN": 0.44}, "absorbed_light_that_frees_the_carrier_eV": {"HSE06": 3.01, "DD-r²SCAN": 3.21, "HISS": 3.45, "r²SCAN": 2.59}, "doubts_on_the_cross_section": "In HSE06 the capture releases over three times its relaxation energy, where one vibration gives far too little, and other routes usually take over. An attractive centre often captures much faster through its hydrogen-like states.", "direct_multiphonon_cross_section_at_300_K_cm²": {"HSE06": "under 1e-24", "DD-r²SCAN": "under 1e-24", "HISS": "under 1e-24", "r²SCAN": 7.5e-24}, "in_HSE06": {"coupling_eV_per_u½Å": 0.0049, "coupling_taken_at": "Mg_Si–C_i(-1)", "Sommerfeld_factor_at_300_K": 27.0}}, "agreement_between_methods": {"the_level_lies": {"in the gap's upper half": "HSE06, DD-r²SCAN, HISS and r²SCAN"}, "the_lower_barrier_on_the_curves_is": {"the electron's": "HSE06, DD-r²SCAN, HISS and r²SCAN"}, "the_electron's_capture_is": {"inverted": "HSE06, DD-r²SCAN, HISS and r²SCAN"}, "the_hole's_capture_is": {"inverted": "HSE06, DD-r²SCAN, HISS and r²SCAN"}, "range_of_λ_among_the_hybrids_as_percent_of_its_mean": 15}, "atoms_in_HSE06": {"orbital_that_takes_the_carrier": "By Löwdin's projections at x = 0.5 and one k-point, which can make like atoms differ, it has 27% on C1 (mostly p), 26% on C2 (mostly p), 6% on C7 (mostly p) and 6% on C6 (mostly p), and 5% on the half of the atoms that is furthest from the defect.", "bonds_and_near_distances_that_change_most_Å_from_-1_to_-2": ["Si2–C1 1.955 → 1.853", "Si2–C2 1.946 → 1.849", "C1–C2 1.273 → 1.331", "Si2–C7 1.897 → 1.940", "Si2–C6 1.896 → 1.937", "Mg1–C2 2.223 → 2.189"], "columns": "atom | place at x = 0, in Å from the defect's middle | move to x = 1, in Å | moments at x = 0 and 1, in μB | Bader charges likewise", "nearest_atoms": ["C1 | 0.32 -0.97 -0.43 | 0.03 0.05 -0.06 | 0.24 0.00 | -1.24 -1.51", "Mg1 | -0.32 0.97 0.43 | 0.00 -0.02 -0.01 | 0.01 0.00 | 1.64 1.64", "C2 | -0.95 -0.97 -0.44 | -0.03 0.05 -0.05 | 0.23 0.00 | -1.25 -1.51", "Si1 | 1.52 -1.95 0.46 | -0.05 0.03 0.00 | 0.06 0.00 | 2.89 2.87", "Si2 | -0.32 -0.95 -2.28 | 0.00 0.03 0.06 | 0.09 0.00 | 2.87 2.92", "C3 | -0.32 0.76 2.47 | 0.00 0.00 0.00 | 0.00 0.00 | -2.89 -2.90", "C4 | -2.06 1.75 -0.32 | 0.00 0.02 0.01 | 0.01 0.00 | -2.86 -2.87", "C5 | 1.43 1.75 -0.32 | 0.00 0.01 0.01 | 0.01 0.00 | -2.86 -2.87", "C6 | 1.24 -1.90 -2.80 | -0.01 -0.02 -0.03 | 0.04 0.00 | -2.82 -2.84", "C7 | -1.88 -1.90 -2.80 | 0.01 -0.02 -0.03 | 0.04 0.00 | -2.82 -2.84"]}, "curves_in_HSE06": {"columns": "x | Q in u½Å | the cell's energy in eV above its own minimum, of Mg_Si–C_i(-1) | of Mg_Si–C_i(-2). Brackets mark a point that the curve leaves out, as one charge's electrons are changing their state there or before it, and a dash one that wasn't obtained.", "points": ["-2.48 | -2.16 | 2.559 | (3.782)", "-1.81 | -1.58 | 1.395 | (2.803)", "-1.18 | -1.03 | 0.600 | 1.820", "-0.57 | -0.50 | 0.141 | 0.996", "0.00 | 0.00 | 0.000 | 0.416", "0.25 | 0.22 | 0.027 | 0.237", "0.50 | 0.44 | 0.106 | 0.107", "0.75 | 0.65 | 0.238 | 0.027", "1.00 | 0.87 | 0.421 | 0.000", "1.57 | 1.37 | 1.031 | 0.145", "2.16 | 1.88 | 1.919 | 0.608", "2.74 | 2.39 | (3.036) | 1.409", "3.34 | 2.92 | (4.370) | 2.611"]}, "host_crystal": {"primitive_cell_Å": ["3.0779 0.0000 0.0000", "-1.5390 2.6655 0.0000", "0.0000 0.0000 10.0772"], "supercell_matrix": [[0, 4, 0], [2, -1, -1], [-5, -2, 0]], "nearest_image_Å": 12.3, "means_over_directions_in_r²SCAN": {"optical_permittivity": 6.64, "static_permittivity": 10.0, "mean_longitudinal_optical_phonon_meV": 121}, "masses_of_one_band_and_valley_in_HSE06": {"electron": {"density_of_states": 0.35, "harmonic_mean": 0.34}, "hole": {"density_of_states": 1.6, "harmonic_mean": 0.68}}}, "run_times": ["HSE06 relaxation and search for lower electronic states in our DFT code, 3 runs (161 atoms): 22 to 24 s each on one H100.", "HSE06 in our DFT code: both charges' relaxations, the points of both curves, and the searches for lower electronic states (161 atoms): 173 s on one H100.", "HSE06 relaxation of the perfect supercell, and band edges in the primitive cell, in our DFT code (160 atoms): 12 s on one H200.", "HSE06 electron–phonon couplings with the band edges in our DFT code (161 atoms): 104 s on one H100.", "DD-r²SCAN in our DFT code: both charges' relaxations, the points of both curves, and the searches for lower electronic states (161 atoms): 214 s on one H100.", "DD-r²SCAN relaxation of the perfect supercell, and band edges in the primitive cell, in our DFT code (160 atoms): 15 s on one H100.", "HISS in our DFT code: both charges' relaxations, the points of both curves, and the searches for lower electronic states (161 atoms): 224 s on one H100.", "HISS relaxation of the perfect supercell, and band edges in the primitive cell, in our DFT code (160 atoms): 33 s on one H200.", "r²SCAN in our DFT code: both charges' relaxations, the points of both curves, and the searches for lower electronic states (161 atoms): 830 s on 32 vCPUs (Intel Xeon 6975P-C).", "r²SCAN relaxation of the perfect supercell, and band edges in the primitive cell, in our DFT code (160 atoms): 17 s on 32 vCPUs (AMD EPYC)."]}